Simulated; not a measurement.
{"formula": "RhBO3", "space_group": "R-3c", "property": "dielectric response", "method": {"name": "r²SCAN perturbation theory, at 0 K", "program": "dft", "known_error": "In our tests against measurements, in r²SCAN, electronic permittivities over 5, in transition metals' compounds, were typically 16% too high (12 crystals), and static ones under 20 in those compounds were 13% off (10, mostly measured at room temperature)."}, "notes": ["The indices and the reflectance, at normal incidence, hold well below the gap and above the vibrations, and the polarisability is by Clausius and Mossotti's relation. A single permittivity is a mean over directions, and the single index and the reflectance follow from the mean electronic permittivity. The principal indices are listed lowest first, and the birefringence is their spread.", "Tensors have x along a and y in the plane of a and b, and a Born tensor is that of the atom at its site's listed position, with a row for each direction of the field.", "The listed frequencies are harmonic, at Γ and transverse, with each degenerate set given once. Stability away from Γ wasn't calculated.", "The remaining notes are on the crystal's structure and ground state.", "In our tests on compounds of Rh, Ir, Pd, Pt or Au with oxygen or a halogen, the gap in r²SCAN was typically 30 to 50% narrower than HSE06's, which may itself be too wide."], "structure": {"cell": {"a": 4.651, "c": 14.433}, "sites": [["Rh", "6b", 0, 0, 0], ["B", "6a", 0, 0, 0.25], ["O", "18e", 0.295, 0, 0.25]], "relaxed_in": "r²SCAN", "starting_structure": "a calculated one from the Materials Cloud three-dimensional crystals database, as copied in the data set Massive Atomic Diversity"}, "values": {"static_permittivity": 8.49, "electronic_permittivity": 6.91, "ionic_permittivity": 1.58, "refractive_index": 2.63, "principal_refractive_indices": [2.541, 2.671, 2.671], "birefringence": 0.13, "reflectance_below_the_gap": 0.201, "electronic_polarisability_Å3_per_formula_unit": 7.13, "static_permittivity_tensor": [[8.7, 0, 0], [0, 8.7, 0], [0, 0, 8.07]], "electronic_permittivity_tensor": [[7.14, 0, 0], [0, 7.14, 0], [0, 0, 6.46]], "born_charges_e": [{"site": "Rh", "mean": 2.37, "tensor": [[2.18, -0.43, 0], [0.43, 2.18, 0], [0, 0, 2.76]]}, {"site": "B", "mean": 2.24, "tensor": [[3.03, 0, 0], [0, 3.03, 0], [0, 0, 0.67]]}, {"site": "O", "mean": -1.54, "tensor": [[-2.12, 0, 0], [0, -1.35, -0.74], [0, -0.52, -1.14]]}], "infrared_active_frequencies_cm-1": [271, 281, 289, 488, 522, 697, 716, 1250], "permittivity_that_each_adds": [0.0, 0.0, 0.23, 0.1, 0.23, 0.19, 0.21, 0.62], "other_optical_frequencies_cm-1": [296, 306, 348, 465, 503, 694, 714, 943, 981, 1299], "highest_polar_longitudinal_frequency_cm-1": 1330}, "ground_state": {"method": "r²SCAN", "program": "dft", "energy_above_hull_meV_per_atom": 0, "magnetic_order": "none"}, "notes_on_the_results": {"notes": ["Of the 1.58 that the ions add to the mean permittivity, 0.62 comes from the vibration at 1250 cm⁻¹ (kinetic energy 70% B and 30% O), 0.23 from that at 522 cm⁻¹ (51% O, 31% Rh and 18% B) and 0.23 from that at 289 cm⁻¹ (78% O and 20% Rh). The polar vibrations' mean frequency, weighted by what each adds and taken over inverse squares, is 549 cm⁻¹.", "The lowest optical vibration's kinetic energy is 95% O, and the highest one's 71% B and 29% O.", "The structure's symmetry forbids piezoelectricity."]}, "run_times": {"this_property": ["r²SCAN DFPT Γ-point phonons, permittivity and Born charges with their ground state (10 atoms, 196 k-points, 256-point k-mesh for the field's response in a reduced basis): 4.1 min on 16 vCPUs (AMD EPYC)."]}}